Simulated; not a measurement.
{"formula": "CdIn6Cl8", "space_group": "R-3", "property": "Bader charges", "method": {"name": "r²SCAN+rVV10, with Bader's analysis of the density", "program": "our DFT code", "known_error": "In our tests on over 100 crystals, our DFT code's and VASP's mean charges of an element differed by 0.01 e in the median, and by about 0.3 e at most, in perchlorates, where our DFT code's match a calculation with all the electrons."}, "notes": ["A Bader charge is not an oxidation state: in a salt it's usually smaller, and in an alloy it also counts how the atoms share the space.", "Our own script averages the atoms' charges, and gives any maximum of the density on a bond between two like atoms of a non-metal or metalloid to those atoms.", "The remaining notes are on the crystal's structure and ground state.", "The gap of a halide in r²SCAN+rVV10 is typically 25 to 35% too narrow, by our tests."], "caution": "The crystal's structure or ground state is in some doubt; see the notes after the results.", "values": {"mean_charges_e": {"Cd": 1.21, "In": 0.76, "Cl": -0.72}, "mean_basin_volumes_Å3": {"Cd": 15.3, "In": 31.6, "Cl": 29.3}}, "structure": {"cell": {"a": 9.399, "c": 17.396}, "sites": [["Cd", "3a", 0, 0, 0], ["In", "18f", 0.0141, 0.4052, 0.9134], ["Cl", "6c", 0, 0, 0.2765], ["Cl", "18f", 0.0336, 0.7887, 0.9156]], "relaxed_in": "r²SCAN+rVV10", "starting_structure": "a calculated one from the Alexandria database"}, "ground_state": {"method": "r²SCAN+rVV10", "program": "our DFT code", "energy_above_hull_meV_per_atom": 32, "magnetic_order": "none"}, "notes_on_the_results": {"notes": ["The remaining notes are on the crystal's structure and ground state.", "The crystal's relaxation moved far from the starting structure."]}, "run_times": {"this_property": ["Our DFT code, r²SCAN+rVV10 single point with Bader charges (15 atoms, 80 k-points): 19 s on 16 vCPUs (Intel Xeon)."]}}